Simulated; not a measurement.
{"material": "amorphous Al₇₈Hf₁₆Ta₆ oxide", "nominal_atomic_percent": {"Al": 29.55, "Hf": 6.06, "O": 62.12, "Ta": 2.27}, "how_its_cells_were_made": "The learned potential PET-MAD-S 1.6 cooled 6 melts of about 101 atoms (starting temperature 2900 to 3600 K) at 64 to 78 K/ps, with its pressure corrected to DFT's, to 45% of their starting temperature, and then to 300 K in a few ps. VASP, in r²SCAN+rVV10 without spin, then relaxed each glass's atoms and volume at 0 K. Springs kept the hot anions from pairing. So fast a quench leaves more disorder than a real glass has, and the composition may really crystallise or unmix.", "cell": "Number 2 of 6. One cell's values scatter about the glass's.", "atoms_in_the_cell": {"Al": 29, "Hf": 6, "O": 63, "Ta": 3}, "structure": {"method": "A learned potential's quench, last relaxed in r²SCAN+rVV10 by our DFT code.", "cubic_cell_side_angstrom": 10.384, "positions_angstrom": {"Al": [[4.09, 1.83, 0.52], [10.18, 5.43, 1.88], [1.54, 2.47, 2.71], [4.3, 6.94, 9.39], [3.49, 7.13, 2.28], [5.73, 4.8, 2.05], [1.41, 6.8, 9.69], [7.33, 2.35, 3.46], [8.92, 4.88, 4.72], [8.36, 2.31, 5.89], [6.85, 8.83, 9.13], [0.36, 6.48, 6.37], [9.8, 2.91, 0.44], [0.95, 0.91, 7.16], [9.47, 0.42, 2.25], [4.45, 4.46, 6.86], [6.82, 1.08, 0.73], [9.22, 0.34, 9.59], [1.73, 10.29, 9.67], [4.32, 9.67, 7.48], [8.23, 3.49, 8.17], [1.13, 3.49, 8.86], [7.64, 5.54, 0.2], [9.14, 8.8, 7.09], [9.56, 8.13, 0.61], [1.86, 8.56, 7.66], [0.87, 3.27, 5.83], [5.26, 3.86, 9.38], [5.9, 1.52, 7.96]], "Hf": [[3.66, 10.12, 2.28], [6.66, 8.13, 1.52], [1.33, 9.39, 4.48], [8.75, 7.88, 4.05], [6.33, 9.9, 5.04], [2.63, 4.42, 0.81]], "O": [[3.69, 3.23, 9.92], [3.05, 5.5, 6.37], [7.86, 6.28, 5.13], [9.03, 4.51, 0.89], [1.23, 6.9, 7.82], [5.77, 1.92, 9.8], [6.8, 7.64, 7.78], [2.13, 0.67, 3.28], [2.48, 8.32, 5.89], [4.65, 0.9, 6.58], [5.46, 3.26, 7.73], [1.18, 4.4, 2.22], [0.13, 4.87, 5.7], [8.11, 9.13, 5.72], [4.07, 5.4, 1.97], [1.71, 2.78, 7.35], [4.23, 3.26, 5.49], [7.12, 1.4, 4.98], [7.67, 1.88, 7.59], [0.38, 9.51, 6.86], [8.16, 7.29, 10.26], [5.66, 7.76, 10.07], [7.78, 1.07, 2.33], [4.62, 0.4, 4.03], [5.2, 0.86, 1.54], [6.2, 4.4, 0.37], [8.68, 3.21, 4.23], [9.18, 6.99, 7.17], [2.99, 6.81, 0.29], [7.54, 5.04, 8.75], [8.46, 1.75, 10.33], [1.19, 2.82, 0.1], [5.07, 8.73, 6.04], [2.95, 0.38, 0.43], [1.86, 2.87, 4.45], [1.63, 5.05, 9.49], [10.08, 1.92, 6.18], [1.23, 8.61, 9.5], [9.92, 9.84, 3.68], [6.14, 3.45, 2.99], [8.53, 9.49, 8.57], [4.56, 5.37, 8.68], [9.92, 9.92, 0.69], [0.19, 7.64, 5.0], [5.8, 10.1, 8.35], [3.7, 7.98, 8.06], [0.39, 0.82, 8.89], [5.57, 5.81, 6.27], [9.42, 5.92, 3.34], [4.67, 8.42, 1.97], [2.63, 10.24, 8.08], [2.31, 8.49, 2.86], [10.31, 1.97, 2.07], [2.06, 0.6, 5.75], [8.16, 4.12, 6.49], [8.69, 8.25, 2.12], [6.76, 8.72, 3.56], [7.17, 9.77, 0.3], [3.15, 2.66, 1.91], [0.3, 6.77, 0.78], [3.95, 6.86, 4.02], [6.85, 6.17, 1.88], [9.77, 3.48, 8.9]], "Ta": [[7.36, 6.1, 7.04], [3.96, 7.04, 5.8], [3.51, 1.66, 5.03]]}}, "density": {"method": "The volume that VASP's r²SCAN+rVV10 gave after the learned potential's quench.", "known_error": "It was 4% from the measured density (root mean square) in 45 oxide glasses and dense films.", "g_per_cm3": 5.05}, "thermal_conductivity": {"method": "Calculated by the harmonic theory of Allen and Feldman, in r²SCAN+rVV10 without spin, by our plane-wave PAW DFT code. That relaxed the cell's atoms again at its volume, to 0.003 eV/Å, and found its force constants by perturbation theory, at 500 eV and Γ. They were interpolated to 4×4×4 wavevectors, with the long-ranged forces of the Born charges. A mode's diffusivity sums its couplings to the others by the heat flux, and we gave that sum's delta function a Gaussian's standard deviation of 1.4 meV, which is four spacings of the lower half of the modes. The modes have Bose–Einstein statistics, and the structure is frozen at every temperature. Anharmonicity, the long free paths of sound waves, any electrons' heat and a film's interfaces are left out.", "known_error": "It usually reads low, and it failed its check on films. For about 55 bulk oxide glasses at room temperature, it gave a median 0.8 of the measured value, and 0.65 to 1.1 for eight in ten. About a quarter of those were measured as diffusivities, which we multiplied by our own heat capacities. For 19 oxide and nitride films the median was 0.8 too, but that range was 0.5 to 1.6, and it predicted the changes between one laboratory's films no better than assuming none. In–Zn and In–Ga–Zn oxides read 0.45 to 0.75, and no oxide of Hf or Zr could be checked. Other temperatures are nearly unchecked, and the cold values can be much lower still, as Si₃N₄'s was at 100 K.", "at_300_k_w_per_m_k": 1.1, "along_x_y_and_z_at_300_k_w_per_m_k": [1.04, 1.21, 1.06], "by_temperature_w_per_m_k": {"100 K": 0.404, "150 K": 0.648, "200 K": 0.844, "250 K": 0.993, "300 K": 1.1, "400 K": 1.25, "500 K": 1.33, "600 K": 1.38}}, "dielectric_response": {"method": "Perturbation theory in r²SCAN+rVV10 by our DFT code, on a shifted 2×2×2 mesh, with the ions' part from the harmonic modes at Γ. One soft mode can dominate that part in a cell.", "known_error": "These weren't themselves checked against measurements. In 356 oxide cells both constants were a median 2% above those of a method in VASP, whose static constant erred by about 25% against measured oxides. That one was 1.6 to 1.8 times too high for five of nine films with much La or Zr, and only 0.4 to 0.6 of the four highest measured constants, those of Nb₂O₅, SrTa₂O₆, LaLuO₃ and a bismuth borate.", "electronic_dielectric_constant": 3.28, "static_dielectric_constant": 10.4, "mean_born_charges_e": {"Al": 2.9, "Hf": 4.61, "O": -2.02, "Ta": 5.19}}, "run_times": ["r²SCAN+rVV10 relaxation, perturbation theory with a field and Allen–Feldman sums in our DFT code (101 atoms): 484 s on 16 vCPUs (AMD EPYC)."]}